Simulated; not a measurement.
{"formula": "C8H14O10S2", "space_group": "P2_1", "property": "effective masses", "method": {"name": "r²SCAN+rVV10 without spin–orbit coupling or phonons, as the bare bands' conductivity masses, averaged over each edge's carriers at 300 K", "program": "The DFT code and BoltzTraP2 26.3.1"}, "notes": ["A carrier's mass is the harmonic mean over directions.", "The distance to the next band is the least at one k-point, among the states within 0.1 eV of the edge.", "A density-of-states mass gives the effective density of states at 300 K, and can lie under the conductivity mass where a band isn't parabolic.", "Values are capped at 50 mₑ. A heavier mass is only rough, and the interpolation's noise can make it far too light.", "Coordinates of k are in the reciprocal axes of the conventional cell.", "The remaining notes are on the crystal's structure and ground state.", "In a crystal of molecules, the gap in r²SCAN+rVV10 was typically 35 to 45% narrower than by G₀W₀ in our tests."], "caution": "Some of these results are doubtful; see the notes after them.", "structure": {"cell": {"a": 10.111, "b": 5.165, "c": 11.933, "beta": 93.94}, "sites": [["C", "2a", 0.1245, 0, 0.065], ["C", "2a", 0.1378, 0.4143, 0.3643], ["C", "2a", 0.1603, 0.7751, 0.1431], ["C", "2a", 0.2612, 0.6488, 0.7926], ["C", "2a", 0.2776, 0.5627, 0.9137], ["C", "2a", 0.3019, 0.7916, 0.9937], ["C", "2a", 0.3035, 0.7156, 0.1177], ["C", "2a", 0.315, 0.9647, 0.5642], ["H", "2a", 0.0779, 0.2957, 0.4166], ["H", "2a", 0.0934, 0.6144, 0.1189], ["H", "2a", 0.1549, 0.3126, 0.2867], ["H", "2a", 0.1857, 0.4628, 0.931], ["H", "2a", 0.2314, 0.4693, 0.4084], ["H", "2a", 0.1724, 0.7661, 0.7769], ["H", "2a", 0.2212, 0.8618, 0.5659], ["H", "2a", 0.2599, 0.4797, 0.738], ["H", "2a", 0.3065, 0.1631, 0.5935], ["H", "2a", 0.3315, 0.5131, 0.1307], ["H", "2a", 0.3512, 0.9608, 0.4803], ["H", "2a", 0.3934, 0.8898, 0.9757], ["H", "2a", 0.4172, 0.7985, 0.2517], ["H", "2a", 0.4565, 0.4289, 0.8886], ["O", "2a", 0.0455, 0.1705, 0.0785], ["O", "2a", 0.0386, 0.8552, 0.428], ["O", "2a", 0.0705, 0.1365, 0.7377], ["O", "2a", 0.148, 0.8514, 0.2569], ["O", "2a", 0.1973, 0.9858, 0.9767], ["O", "2a", 0.3827, 0.3859, 0.934], ["O", "2a", 0.3761, 0.8117, 0.7716], ["O", "2a", 0.3916, 0.8827, 0.1807], ["O", "2a", 0.4473, 0.4619, 0.3337], ["O", "2a", 0.4465, 0.5425, 0.6155], ["S", "2a", 0.048, 0.6957, 0.3306], ["S", "2a", 0.4348, 0.8064, 0.6527]], "relaxed_in": "r²SCAN+rVV10", "starting_structure": "a measured one from the Crystallography Open Database"}, "values": {"electron_mass_mₑ": 5.0, "electron_masses_by_direction_mₑ": {"along b": 1.7, "at 9° from a": "over 50", "at 9° from the normal to the ab plane": "over 50"}, "electron_density_of_states_mass_mₑ": 9.9, "effective_density_of_conduction_states_at_300_K_per_cm3": 7.8e+20, "conduction_bottom_at": "near k = (0.47, 0.43, −0.51)", "distance_to_the_next_conduction_band_eV": 0.0, "hole_mass_mₑ": 7.0, "hole_masses_by_direction_mₑ": {"along a": 3.2, "along b": 8.5, "normal to the ab plane": "over 50"}, "hole_density_of_states_mass_mₑ": 6.0, "effective_density_of_valence_states_at_300_K_per_cm3": 3.6e+20, "valence_top_at": "zone-boundary point k = (0.5, 0, 0)", "distance_to_the_next_valence_band_eV": 0.09}, "ground_state": {"method": "r²SCAN+rVV10", "program": "dft", "energy_above_hull_meV_per_atom": 223, "magnetic_order": "none"}, "notes_on_the_results": {"notes": ["Electrons, whose edge lies at a point near k = (0.47, 0.43, −0.51): 1.69 mₑ along b, 180 at 9° from a and 250 at 9° from the normal to the ab plane, with a harmonic mean of 4.99. Their density-of-states mass, with all bands and valleys, is 9.90 mₑ. At the edge's own wavevector, the next band lies 0.06 eV higher. Among the states within 0.1 eV of the edge, that vertical distance falls to zero.", "Holes, whose edge lies at the zone-boundary point k = (0.5, 0, 0): 3.23 mₑ along a, 8.47 along b and 4400 normal to the ab plane, with a harmonic mean of 7.01. Their density-of-states mass, with all bands and valleys, is 5.96 mₑ. At the edge's own wavevector, the next band lies 0.30 eV lower. Among the states within 0.1 eV of the edge, that vertical distance falls to about 0.09 eV.", "A check of the slopes at some points suggests that the interpolation makes the electrons about 7% too light."], "on_the_method": {"known_error": "We have no test on crystals of molecules or on bands as narrow as its electrons' and holes', whose masses depend strongly on the functional, and whose real carriers often hop as small polarons."}}, "run_times": {"this_property": ["r²SCAN+rVV10 single point with band energies, 6 runs (68 atoms, 16 k-points): from 17 s (bands at 1 k-point) to 4.2 min (bands at 320 k-points) on 16 vCPUs, summing to 14 min.", "BoltzTraP2, band interpolation and Boltzmann transport (68 atoms, 6 bands, 388 irreducible k-points): 4 s on 4 vCPUs (AMD EPYC).", "Together these used 3.6 vCPU-hours."]}}